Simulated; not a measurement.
{"formula": "Ca2Pt4ZnSn3", "space_group": "P-4m2", "property": "orbital make-up of the electronic states", "method": {"name": "r²SCAN, with Löwdin's projections of the states", "program": "our DFT code", "known_error": "In our tests on 61 crystals, our DFT code and VASP agreed within 0.05 eV on a centre and 1 point on a share nine times in ten, but another choice of orbitals often changes a share by 10 to 60% of itself, and typically moves a centre by 0.1 eV, or by 0.3 for an early metal's d and 0.7 for a metal's p."}, "notes": ["Our DFT code projects the states on free atoms' orbitals, made orthogonal by Löwdin's method, and our own script averages over energy, so counts and shares are approximate.", "A shell's centre is the mean energy of the middle 80% of its filled states, over all its element's atoms, and its marks are the means around their 10% and 90% points. Its count includes its share of the bonds, so a formally empty shell has one too.", "In our tests against measurement (in arXiv:1505.05245 and arXiv:2007.11150), r²SCAN put the d states of Zn and Cd 1.6 to 3.2 eV too high.", "Energies are from the Fermi level, and states are counted down to −12 eV, or −17 for Zn 3d, Sn 5s and Sn 5p. A shell may have gaps between its marks, so its centre is a mean and needn't be a level. Weight in a distant band can pull a mark far out, and the centre too.", "Densities of states are of both spins, and are converged to about 5%, except beside narrow peaks and in dips. Those at the Fermi level are averaged over about 0.1 eV, so beside a steep edge they take in its tail.", "The rest of the states lies in shells that aren't named, such as most elements' outer s, or in no orbital, as between the atoms. Most metals' empty p shells aren't projected on, so their neighbours' counts and shares take in part of that weight.", "The empty d shell of Ca is projected on for the shares, and not for the counts.", "The d shell of Ca is wide enough to take in part of the neighbours' states, so its weight at the Fermi level can be too high.", "These states are calculated without spin–orbit coupling, which would split Pt 5d and Sn 5p."], "structure": {"cell": {"a": 4.366, "c": 11.17}, "sites": [["Ca", "2g", 0, 0.5, 0.2571], ["Pt", "1a", 0, 0, 0], ["Pt", "1b", 0.5, 0.5, 0], ["Pt", "2g", 0, 0.5, 0.6326], ["Zn", "1c", 0.5, 0.5, 0.5], ["Sn", "1d", 0, 0, 0.5], ["Sn", "2g", 0, 0.5, 0.8651]], "relaxed_in": "r²SCAN", "starting_structure": "a calculated one from the Alexandria database"}, "values": {"filled_shells": {"Pt 5d": {"electrons_per_atom": 9.2, "centre_eV": -3.49, "lower_mark_eV": -5.1, "upper_mark_eV": -2.0}, "Zn 3d": {"electrons_per_atom": 10.0, "centre_eV": -7.32, "lower_mark_eV": -7.4, "upper_mark_eV": -6.9}, "Sn 5s": {"electrons_per_atom": 1.5, "centre_eV": -8.02, "lower_mark_eV": -9.8, "upper_mark_eV": -2.1}, "Sn 5p": {"electrons_per_atom": 3.1, "centre_eV": -3.52, "lower_mark_eV": -6.0, "upper_mark_eV": -0.5}}, "states_at_the_fermi_level_per_eV_per_atom": 0.54, "mean_states_per_eV_per_atom_in_ranges_from_the_fermi_level": {"−1.5 to 0 eV": 0.41, "−0.3 to 0 eV": 0.55, "0 to 0.3 eV": 0.48, "0 to 1.5 eV": 0.41}, "shares_at_the_fermi_level_percent": {"Sn 5p": 33, "Pt 5d": 30, "Ca 3d": 16, "Sn 5s": 3, "the rest": 18}, "states_at_the_fermi_level_per_eV_per_atom_of_its_element": {"Ca 3d": 0.42, "Pt 5d": 0.4, "Zn 3d": 0.01, "Sn 5s": 0.05, "Sn 5p": 0.59}}, "ground_state": {"method": "r²SCAN", "program": "our DFT code", "energy_above_hull_meV_per_atom": 67, "magnetic_order": "none"}, "notes_on_the_results": {"notes": ["Within 1.5 eV of the Fermi level the density of states, per eV and atom and averaged over about 0.1 eV, is highest (0.56) at −0.15 eV. Within 1.5 eV of the Fermi level it is lowest (0.28) at the upper end of that range."]}, "run_times": {"this_property": ["Our DFT code, r²SCAN single point with density of states, 2 runs (10 atoms, 256 k-points, 1,350-point k-mesh for the density of states): 31 to 33 s each on 16 vCPUs (AMD EPYC).", "Of these, the runs added for the analysis of the shells (methods run: r²SCAN) used 8.3 vCPU-minutes.", "Of these, the runs added for the analysis of the Fermi level (methods run: r²SCAN) used 8.8 vCPU-minutes.", "A calculation may also rest on runs that weren't added for it."]}}